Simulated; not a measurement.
{"formula": "Mn2TaSe6", "space_group": "C2/m", "property": "magnetic ground state among collinear orders", "method": {"name": "r²SCAN+rVV10", "program": "dft", "known_error": "On metals of V to Ni other than oxides and halides in our tests, it told rightly whether a magnet has a net moment or is an antiferromagnet in 82 of 96, made strong magnets' net moments 14% too large on average, and gave moments to 13 of 22 that have no magnetic order. Its competing phases and elements may have used any of our builds. Put on one zero, their energies agreed within 0.13 meV per atom in nine of ten, but about one magnetic run in fifty ended in another state."}, "notes": ["The moments are spins alone, and a site's is that within a sphere whose radius is about 0.4 of its atom's shortest bond.", "A label such as Se1 counts that element's sites, in the structure's order.", "The values with spin–orbit coupling rest on a further run, with no atom moved and the spins started along c. All the others leave it out.", "The polarisation is averaged over about 0.1 eV.", "Moments that are too large can reverse the polarisation's sign, as they do in iron.", "In our tests, without rVV10, r²SCAN made most magnetic metals' net moments too large, a few by over half. A weak moment can be several times too large, and even a large one may not be real.", "Without a U, r²SCAN+rVV10 can turn an insulating sulfide or selenide with moments into a metal, as r²SCAN did GaV₄S₈ in our tests, though most such metals had no gap in HSE06 either."], "caution": "Some of these results are doubtful; see the notes after them.", "structure": {"cell": {"a": 13.435, "b": 3.567, "c": 8.583, "beta": 106.46}, "sites": [["Mn", "4i", 0.3328, 0, 0.6665], ["Ta", "2a", 0, 0, 0], ["Se", "4i", 0.0288, 0, 0.3069], ["Se", "4i", 0.3029, 0, 0.3679], ["Se", "4i", 0.3567, 0, 0.9718]], "relaxed_in": "r²SCAN+rVV10", "starting_structure": "a calculated one, made by putting other elements into a structure from the Materials Project or the Crystallography Open Database and relaxing it with the learned potential PET-OMat"}, "values": {"magnetic_order": "ferromagnetic", "kind_of_order_is_decided_in_this_method": true, "net_moment_μB_per_formula_unit": 6.83, "magnetisation_T": 0.4, "site_moments_μB": {"Mn": 3.5, "Ta": 0.17, "Se1": -0.08, "Se2": -0.18, "Se3": -0.05}, "spin_polarisation_at_fermi_level_percent": 77, "with_spin_orbit": {"sizes_of_spin_moments_μB": {"Mn": 3.49, "Ta": 0.15, "Se": {"from": 0.05, "to": 0.18}}, "net_spin_moment_μB_per_formula_unit": 6.79}, "without_it_on_the_same_k_points": {"sizes_of_spin_moments_μB": {"Mn": 3.49, "Ta": 0.15, "Se": {"from": 0.05, "to": 0.18}}, "net_spin_moment_μB_per_formula_unit": 6.78}, "list_of_orders": [{"order": "parallel spins", "energy_meV_per_magnetic_atom": 0}, {"order": "spins opposed in none of the Mn–Mn pairs at 3.57 Å, half at 5.96 Å and none at 6.20 Å", "energy_meV_per_magnetic_atom": 17.0}, {"order": "spins opposed in none of the Mn–Mn pairs at 3.57 Å, none at 5.96 Å and all at 6.20 Å", "energy_meV_per_magnetic_atom": 25}, {"order": "spins opposed in half of the Mn–Mn pairs at 3.57 Å, all at 5.96 Å and none at 6.20 Å", "energy_meV_per_magnetic_atom": 26}]}, "ground_state": {"method": "r²SCAN+rVV10", "program": "dft", "energy_above_hull_meV_per_atom": 25}, "notes_on_the_results": {"notes": ["By their coarse meshes of k-points, the list's energies can be several meV off.", "This is the lowest state found from 18 collinear starts. The list's distances and energies, per Mn, are from rougher runs with fewer k-points, on the structure relaxed from parallel spins. With the two compared states relaxed and with the full k-points, the best other state of short period (spins opposed in none of the pairs at 3.57 Å, none at 5.96 Å and all at 6.20 Å) lies 19.3 meV per Mn higher. An order that turns over less often, as with two layers up and two down, or unevenly, as with one spin in four, lies closer to parallel spins, at +10.7 meV per Mn with the full k-points, but isn't counted as the best other state. The list leaves out further states, from +38 up."]}}